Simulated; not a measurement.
{"formula": "RhB", "space_group": "P6_3/mmc", "property": "surface energy and work function", "of": {"face": "(1 0 -1 0)", "termination": "Rh, with 2 B at 0.97 Å beneath it as cut"}, "method": {"name": "r²SCAN on a slab", "program": "dft", "known_error": "In our r²SCAN tests, work functions were 0.2 eV too low on average and up to 0.7 (37 faces of 16 crystals), and five elements' mean surface energies within 21% of measurement; compounds' are untested."}, "notes": ["The surface stress is rough: in our test on one face of a metal, it went from 0.8 to 1.9 N/m with the mesh and the thickness.", "The cut breaks 28.8 Rh–B (2.20 Å) and 28.8 Rh–Rh (2.83 Å) bonds per nm², for the two new faces together.", "The slab is bare and stoichiometric. A learned potential (PET-OMat) chose its cut and starting positions, from which r²SCAN relaxed it. A reconstruction may have been missed, and no other thickness was tried."], "caution": "The crystal's structure or ground state is in some doubt; see the notes after the results.", "values": {"surface_energy_J_per_m2": 2.57, "work_function_eV": 4.37, "tensile_surface_stress_averaged_over_directions_N_per_m": 4.0, "outer_atoms_move_out_from_slab_middle_A": {"Rh": -0.1}}, "structure": {"cell": {"a": 3.361, "c": 4.129}, "sites": [["Rh", "2c", "1/3", "2/3", 0.25], ["B", "2a", 0, 0, 0]], "relaxed_in": "r²SCAN", "starting_structure": "a calculated one from the Materials Project", "slab": {"atoms": 20, "thickness_A": 14.6, "surface_cell": {"a": 3.36, "b": 4.13, "gamma": 90.0}}}, "ground_state": {"method": "r²SCAN", "program": "dft", "energy_above_hull_meV_per_atom": 0, "magnetic_order": "none"}, "notes_on_the_results": {"notes": ["The remaining notes are on the crystal's structure and ground state.", "Learned potentials relaxed some other structures of this formula and put them higher, and DFT didn't calculate them, so one may still be lower."]}, "run_times": {"this_property": ["The learned potential PET-OMat, first guess at the structure, which DFT may not use (4 atoms): 11 s on 4 vCPUs (AMD EPYC).", "The learned potential PET-OMat, screening and relaxations of candidate slabs, 3 runs (at most 112 atoms): from 21 s (1 face) to 2.1 min (12 faces) on 16 vCPUs, summing to 3.0 min.", "r²SCAN relaxation in a fixed cell, 4 runs (cell with vacuum): from 17 s (20 atoms, 99 k-points, 6 steps) to 58 s (32 atoms, 77 k-points, 5 steps) on 16 vCPUs (AMD EPYC), summing to 2.1 min.", "r²SCAN single point, 5 runs: from 10 s (8 atoms, 2,720 k-points) to 73 s (32 atoms, 170 k-points, cell with vacuum) on 16 vCPUs (AMD EPYC), summing to 2.8 min.", "r²SCAN single point, 2 runs (4 atoms): 26 s (5,474 k-points) and 45 s (5,304 k-points) on 4 vCPUs (AMD EPYC).", "Together these used 2.2 vCPU-hours.", "These runs were for 4 cuts of its faces together."]}}